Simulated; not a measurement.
{"formula": "Ca2Pd3PtSi4", "space_group": "P-4m2", "property": "relaxed structure and formation energy", "method": {"name": "r²SCAN", "program": "dft", "known_error": "On alloys and other crystals with few anions or none in our tests, it missed measured formation enthalpies by 0.05 eV per atom and volumes by 1.5% on average. Its competing phases and elements may have used any of our builds. Put on one zero, their energies agreed within 0.13 meV per atom in nine of ten, but about one magnetic run in fifty ended in another state."}, "notes": ["A learned potential took the relaxation's first steps, and DFT finished it. No distortion of lower symmetry was looked for, except any that an order of spins or orbitals brings, so the crystal may be unstable against one.", "The values with spin–orbit coupling rest on a further run, with no atom moved. All the others leave it out.", "The hull is built from a list of measured and predicted phases of these elements, in the same method. Most of those were relaxed by a learned potential and then loosely by DFT, which in a few left the potential's cell as it was.", "In our tests the cohesive energies of 22 transition metals missed by 0.4 eV per atom on average, and a compound carries its elements' errors in proportion.", "The states at the Fermi level are averaged over about 0.1 eV.", "A label such as Pd1 counts that element's sites, in the structure's order.", "The formation energy is relative to fcc Ca, fcc Pd (ferromagnetic in r²SCAN, unlike the real metal; the moments lower that metal by about 10 meV per Pd atom), fcc Pt and diamond Si.", "Our list of phases has no other structure of this formula, so none was compared."], "structure": {"cell": {"a": 4.155, "c": 10.085}, "sites": [["Ca", "2g", 0, 0.5, 0.2537], ["Pd", "1a", 0, 0, 0], ["Pd", "2g", 0, 0.5, 0.6291], ["Pt", "1b", 0.5, 0.5, 0], ["Si", "1c", 0.5, 0.5, 0.5], ["Si", "1d", 0, 0, 0.5], ["Si", "2g", 0, 0.5, 0.8713]], "relaxed_in": "r²SCAN", "before_relaxation": {"source": "a calculated one from the Alexandria database", "space_group": "P-4m2", "cell": {"a": 4.163, "c": 10.232}, "sites": [["Ca", "2g", 0, 0.5, 0.2544], ["Pd", "1a", 0, 0, 0], ["Pd", "2g", 0, 0.5, 0.6308], ["Pt", "1b", 0.5, 0.5, 0], ["Si", "1c", 0.5, 0.5, 0.5], ["Si", "1d", 0, 0, 0.5], ["Si", "2g", 0, 0.5, 0.8704]]}}, "values": {"formation_energy_eV_per_atom": -0.817, "energy_above_hull_meV_per_atom": 53, "cohesive_energy_eV_per_atom": 4.9, "band_gap_eV": 0.0, "states_at_fermi_level_per_eV_per_atom": 0.42, "unenhanced_sommerfeld_coefficient_mJ_per_K2_per_mol_of_atoms": 0.98, "density_g_per_cm3": 6.74, "volume_Å3_per_atom": 17.41, "magnetic_order": "none", "formation_energy_with_spin_orbit_eV_per_atom": -0.813, "band_gap_with_spin_orbit_eV": 0.0, "states_at_fermi_level_with_spin_orbit_per_eV_per_atom": 0.42, "dimensions_of_bonding": 3, "is_polar": false, "nearest_neighbours_Å": {"Pd–Si": 2.44, "Pt–Si": 2.45, "Ca–Pd": 3.17}, "neighbours": {"Ca": "6 Pd (4 at 3.17 and 2 at 3.30 Å), 8 Si (4 at 3.20 and 4 at 3.24 Å) and 2 Pt at 3.30 Å [1 more Si at 3.86 Å]", "Pd1": "4 Si at 2.45 Å, 4 Pt at 2.94 Å and 4 Ca at 3.30 Å", "Pd2": "5 Si (1 at 2.44 and 4 at 2.45 Å) and 4 Ca at 3.17 Å", "Pt": "4 Si at 2.45 Å, 4 Pd at 2.94 Å and 4 Ca at 3.30 Å", "Si1 and Si2": "4 Pd at 2.45 Å, 4 Si at 2.94 Å and 4 Ca at 3.24 Å", "Si3": "3 Pd (1 at 2.44 and 2 at 2.45 Å), 2 Pt at 2.45 Å and 4 Ca at 3.20 Å"}, "shortest_distances_of_other_pairs_Å": {"Pd–Pd": 3.93}, "lowest_mixture_of_other_formulas": [{"formula": "CaPd2Si2", "space_group": "I4/mmm", "share_of_atoms": 0.667, "formation_energy_eV_per_atom": -0.815, "structure_is_from": "the Materials Project"}, {"formula": "Ca2PdPt3Si4", "space_group": "P-4m2", "share_of_atoms": 0.333, "formation_energy_eV_per_atom": -0.98, "structure_is_from": "Alexandria"}], "energy_above_that_mixture_meV_per_atom": 53}, "notes_on_the_results": {"notes": ["No lower state came from starting with parallel spins."]}, "run_times": {"relaxation_and_ground_state": ["The learned potential PET-MAD, first guess at the structure, which DFT may not use (10 atoms): 16 s on 4 vCPUs (AMD EPYC).", "r²SCAN single point, 5 runs (10 atoms): from 13 s (196 k-points, light settings) to 25 s (486 k-points) on 4 vCPUs (AMD EPYC), summing to 95 s.", "r²SCAN relaxation, 2 runs (10 atoms, 5 steps): 11 s (256 k-points) and 12 s (486 k-points) on 16 vCPUs (AMD EPYC).", "r²SCAN single point with band energies (10 atoms, 256 k-points, bands at 126 k-points): 14 s on 16 vCPUs (AMD EPYC).", "r²SCAN single point with density of states (10 atoms, 147 k-points, 1,176-point k-mesh for the density of states): 19 s on 4 vCPUs (AMD EPYC).", "r²SCAN+SOC single point with density of states (10 atoms, 147 k-points, 1,176-point k-mesh for the density of states): 35 s on 16 vCPUs (AMD EPYC).", "Together these used 28 vCPU-minutes."]}}